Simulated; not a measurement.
{"formula": "C4H6O6Zn", "space_group": "P2_1/c", "property": "band gap", "method": {"name": "HSE06, without phonons or spin–orbit coupling, but for the values that name the coupling", "program": "dft"}, "notes": ["Coordinates of k are in the reciprocal axes of the conventional cell."], "values": {"band_gap_eV": 4.13, "gap_type": "direct", "valence_top_at": "zone-boundary point k = (0, 0, 0.5)", "conduction_bottom_at": "zone-boundary point k = (0, 0, 0.5)", "least_direct_gap_eV": 4.13, "band_gap_with_spin_orbit_eV": 4.13}, "structure": {"cell": {"a": 3.319, "b": 10.155, "c": 8.812, "beta": 95.94}, "sites": [["Zn", "2a", 0, 0, 0], ["H", "4e", 0.1684, 0.1308, 0.5645], ["H", "4e", 0.4478, 0.2084, 0.9231], ["H", "4e", 0.5248, 0.6773, 0.3923], ["C", "4e", 0.0854, 0.0558, 0.4794], ["C", "4e", 0.1627, 0.0804, 0.3191], ["O", "4e", 0.0524, 0.5084, 0.7234], ["O", "4e", 0.335, 0.1869, 0.288], ["O", "4e", 0.502, 0.1396, 0.0051]], "relaxed_in": "r²SCAN+rVV10", "starting_structure": "a measured one from the Crystallography Open Database"}, "ground_state": {"method": "r²SCAN+rVV10", "program": "dft", "energy_above_hull_meV_per_atom": 121, "band_gap_eV": 3.2, "magnetic_order": "none"}, "notes_on_the_results": {"notes": ["The valence bands are as high at the zone-boundary point k = (0, 0.5, 0.5), to within 0.01 eV.", "Spin–orbit coupling doesn't change the gap in r²SCAN on this structure, and so is taken not to change HSE06's."], "on_the_method": {"known_error": "In our tests on crystals other than halides to which it gave 4 to 6 eV, HSE06 missed 14 measured band gaps by 0.4 eV on average, nearly always too narrow, and 28 edges of absorption by as much, either way."}}, "run_times": {"this_property": ["HSE06 single point with band energies (34 atoms, 20 k-points, bands at 10 k-points): 29 s on 16 vCPUs (AMD EPYC).", "r²SCAN single point (34 atoms, 40 k-points): 14 s on 4 vCPUs (AMD EPYC).", "r²SCAN single point (34 atoms, 132 k-points): 10 s on 16 vCPUs (AMD EPYC).", "r²SCAN single point with band energies, 3 runs (34 atoms, 40 k-points): from 9 s (bands at 46 k-points) to 12 s (bands at 30 k-points) on 16 vCPUs (AMD EPYC), summing to 31 s.", "r²SCAN+SOC single point with band energies (34 atoms, 40 k-points, with a search for the band edges over many further k-points): 20 s on 16 vCPUs (AMD EPYC).", "Together these used 25 vCPU-minutes.", "Of these, the runs added for a study of the band edges with spin–orbit coupling (methods run: r²SCAN, r²SCAN+SOC) used 17 vCPU-minutes.", "A calculation may also rest on runs that weren't added for it."]}}